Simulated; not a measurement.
{"formula": "EuY2F8", "space_group": "Cm", "property": "refractive index and optical absorption", "method": {"name": "r²SCAN by independent particles, moved to HSE06's gap, without excitons, local fields, phonons or spin–orbit coupling", "program": "dft", "known_error": "We have no test on magnets, and in our tests on 54 other crystals with direct gaps over 1.2 eV, it missed the refractive index measured below the gap by 3% on average."}, "notes": ["The onsets share the error of HSE06's gap. In our tests on three rock-salt chalcogenides of divalent europium, HSE06's gap was 1 to 1.5 eV narrower than the measured one, and we have no test on its other compounds.", "The remaining notes are on the crystal's structure and ground state.", "r²SCAN can make the volume of a compound of divalent Eu 5% too small.", "r²SCAN puts europium's filled 4f states too high, so the real gap may be much wider than r²SCAN's.", "r²SCAN can choose the wrong magnetic order, or give one to a crystal that really has none."], "caution": "Some of these results are doubtful; see the notes after them.", "values": {"refractive_index_at_long_wavelengths": 1.55, "electronic_permittivity": 2.41, "refractive_index_at_589_nm": 1.57, "refractive_index_at_589_nm_by_polarisation": {"nearly perpendicular to the ab plane": 1.55, "at 8° from a": 1.57, "along b": 1.58}, "birefringence_at_long_wavelengths": 0.021, "birefringence_at_589_nm": 0.021, "abbe_number": 62, "onset_of_direct_absorption_at_1_per_μm_eV": 4.3, "onset_above_band_gap_eV": 0.37, "onset_of_direct_absorption_at_10_per_μm_eV": 11.39, "direct_absorption_at_589_nm_per_μm": 0, "efficiency_of_an_ideal_solar_cell_0.5_μm_thick_by_direct_absorption_percent": 0.0}, "structure": {"cell": {"a": 6.903, "b": 10.259, "c": 4.215, "beta": 101.96}, "sites": [["Eu", "2a", 0, 0, 0], ["Y", "4b", 0.0031, 0.322, 0.4538], ["F", "2a", 0.3842, 0, 0.1611], ["F", "2a", 0.6243, 0, 0.7458], ["F", "4b", 0.0002, 0.2479, 0.9513], ["F", "4b", 0.1906, 0.1358, 0.5185], ["F", "4b", 0.3123, 0.364, 0.3749]], "relaxed_in": "r²SCAN", "starting_structure": "a calculated one from the Alexandria database"}, "ground_state": {"method": "r²SCAN", "program": "dft", "energy_above_hull_meV_per_atom": 13, "magnetic_order": "ferromagnetic", "kind_of_order_is_decided_in_this_method": false}, "notes_on_the_results": {"notes": ["Every transition is moved up by 2.40 eV, which makes the least direct gap 3.94 eV, as in HSE06. That is also its band gap, to within 0.02 eV.", "The transition across r²SCAN's least direct gap, at Γ, is forbidden or nearly so: its Kane energy 2|p|²/m is under 0.01 eV. No transition at that point up to 3.0 eV higher has a mean Kane energy of 1 eV.", "Direct absorption that is under 1 per μm, but can still matter in a thick piece, begins at the least direct gap of 3.94 eV.", "The polarisations' onsets lie close together: their spread, from where one reaches 1 per μm to where all do, is 0.03 eV.", "Up to 11 eV, the mean ε₂, smoothed by 0.1 eV, has a peak of 0.43 at 5.9 eV.", "The shift exceeds the gap that it corrects, so the strength of the absorption near the edge is uncertain. Where that absorption is strong, the index is uncertain too, even at long wavelengths. In a magnet one shift for all transitions is crude, and those within an ion's own shell, which colour many such crystals, are missing. r²SCAN misplaces the f levels of Eu, so the transitions from or to them are unreliable.", "The remaining notes are on the crystal's structure and ground state.", "The magnetic order is undecided, since the lowest states are too close to rank with confidence.", "The gap depends on the order: in r²SCAN and on the same k-points, another state, with opposed spins and no net moment, has a gap that is 0.05 eV wider."]}, "run_times": {"this_property": ["HSE06 single point with band energies (11 atoms, 54 k-points, bands at 4 k-points, spin-polarised): 53 s on 16 vCPUs (Intel Xeon).", "r²SCAN single point with independent-particle optics (11 atoms, 288 k-points, 106 bands, k·p interpolation between the k-points, spin-polarised): 88 s on 16 vCPUs (Intel Xeon).", "r²SCAN single point with independent-particle optics (11 atoms, 288 k-points, 1 k-point for the optics, 39 empty bands, spin-polarised): 92 s on 16 vCPUs (Intel Xeon).", "Together these used 62 vCPU-minutes."]}}